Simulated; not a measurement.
{"formula": "VFeAs2", "space_group": "Pmc2_1", "property": "magnetic ground state among collinear orders", "method": {"name": "r²SCAN", "program": "dft", "known_error": "On metals of V to Ni other than oxides and halides in our tests, it told rightly whether a magnet has a net moment or is an antiferromagnet in 82 of 96, made strong magnets' net moments 14% too large on average, and gave moments to 13 of 22 that have no magnetic order. Its competing phases and elements may have used any of our builds. Put on one zero, their energies agreed within 0.13 meV per atom in nine of ten, but about one magnetic run in fifty ended in another state."}, "notes": ["The moments are spins alone, and a site's is that within a sphere whose radius is about 0.4 of its atom's shortest bond.", "A label such as As1 counts that element's sites, in the structure's order.", "r²SCAN puts the magnetic metals Cr, Fe and Co too low in energy beside many of their compounds, so one that has been made can seem unstable, most of all where that element is among its competing phases.", "Plain r²SCAN's moments in the antiferromagnetic metals that we tested were about right where the measured ones are large, but 1 to 2 μB too high where those are about 2 μB or less. Plain r²SCAN also gives moments, small or large, to many metals that have no magnetic order."], "caution": "Some of these results are doubtful; see the notes after them.", "values": {"magnetic_order": "antiferromagnetic", "kind_of_order_is_decided_in_this_method": true, "net_moment_μB_per_formula_unit": 0.0, "site_moments_μB": {"V": [1.49, -1.49], "Fe": [2.59, -2.59], "As1": [0.03, -0.03], "As2": [0.08, -0.08]}, "list_of_orders": [{"order": "the ground state's order (spins opposed in none of the V–V pairs at 2.99 Å, all of the Fe–Fe pairs at 3.00 Å and all of the Fe–V pairs at 3.08 Å)", "energy_meV_per_magnetic_atom": -74}, {"order": "spins opposed in all of the V–V pairs at 2.99 Å, all of the Fe–Fe pairs at 3.00 Å and all of the Fe–V pairs at 3.08 Å", "energy_meV_per_magnetic_atom": -21}, {"order": "parallel spins (1.9 μB on Fe)", "energy_meV_per_magnetic_atom": 0}, {"order": "Fe opposed to V (spins opposed in none of the V–V pairs at 2.99 Å, none of the Fe–Fe pairs at 3.00 Å and all of the Fe–V pairs at 3.08 Å)", "energy_meV_per_magnetic_atom": 29}]}, "structure": {"cell": {"a": 3.41, "b": 6.166, "c": 5.899}, "sites": [["V", "2a", 0, 0.039, 0], ["Fe", "2b", 0.5, 0.4557, 0.0056], ["As", "2a", 0, 0.3349, 0.2879], ["As", "2b", 0.5, 0.1741, 0.7217]], "relaxed_in": "r²SCAN", "starting_structure": "a calculated one from the Materials Project"}, "ground_state": {"method": "r²SCAN", "program": "dft", "energy_above_hull_meV_per_atom": 37}, "notes_on_the_results": {"notes": ["By their coarse meshes of k-points, the list's energies can be several meV off.", "Spins are opposed in all of the Fe–Fe pairs at 3.00 Å and in all of the Fe–V pairs at 3.08 Å.", "This is the lowest state found from 35 collinear starts. The list's distances and energies, per V or Fe atom, are from rougher runs with fewer k-points, on one structure close to the final one. With the two compared states relaxed and with the full k-points, this state lies 38 meV per V or Fe atom below parallel spins. The list leaves out further states, from +10.0 up."]}}